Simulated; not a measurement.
{"material": "amorphous SiO₂/largely crystalline HfO₂ with an oxide layer of 50% Tb and 50% Ti", "family": "dipole layers between amorphous silica and largely crystalline hafnia", "design": {"dopant": "Tb", "codopant": "Ti", "share": 50}, "added_cations_1e14_per_cm2": {"Tb": 3.63, "Ti": 3.63}, "method": "Learned potentials made this structure. NEP89 quenched the two films, and PET-MAD relaxed them, and then, with every mass set to 25 u, melted the middle of the stack at 5000 K, held it at 3200 K for 4.5 ps, cooled it to 1400 K in 9 ps and then to 100 K, and relaxed it. r²SCAN in our DFT code at 500 eV (PAW, Γ point, dipole correction) then relaxed it for up to 12 steps, towards 0.12 eV/Å. Atoms tagged 0 stayed where the potentials put them, and those tagged 2 moved as one body. The undoped stacks' and crystalline oxides' values were calculated beforehand in our DFT code, with the same PAW files. A threshold shift is the vacuum step of a blank, which is the same stack with a layer of HfO₂, less this stack's. The learned potential is poor for open 4f shells, so it melted Y in place of Tb, and only the DFT relaxation tells the two apart. There Tb is trivalent, with its 4f electrons held in the core, so their levels are left out of the gap.", "check_against_measurements": "This method missed its check: for six elements, differences between mean shifts were 0.32 V off, where 0.25 was allowed and predicting no change gives 0.44. That supports a large change's direction, and not its size. The other quantities are unchecked. No measured shift was compared for Tb. Measured with Ti alone, in other stacks: about +0.25 V for 1 nm of its oxide (Maeng et al., Applied Physics Letters 96, 082905, 2010).", "limits": "There is no silicon channel, gate metal or fixed charge, and the layer was put at the interface by hand. The potentials have no explicit long-range electrostatics. PET-MAD's energies favour large dipoles more than r²SCAN's do, so it probably exaggerates differences between layers. The slab's free faces can set its gap. The melt's height is fixed by an assumed volume for each oxide, which the added thickness mostly repeats.", "note": "This is one small glass. Its step scatters from glass to glass by 0.6 to 1.2 V, depending on the layer, so only the mean of many is a prediction. A state's shares are as our DFT code divides it among the atoms, and another division would give other shares.", "caution": "Some of these results are doubtful; see the notes after them.", "zero_of_the_shifts": "The blank only adds HfO₂ to HfO₂, which should shift nothing, yet its vacuum step lies 0.26 ± 0.05 V from that of the stack with no layer, for an unknown cause. So the zero of these shifts is unsure by about that much, and those from the blank were mostly more negative than the measured ones. This layer's mean shift is negative from the blank and positive from the stack with no layer, so the calculation doesn't show which way it moves a threshold.", "threshold_shift_of_all_cells_V": {"mean": -0.234, "standard_error": 0.068, "cells": 128, "mean_from_the_stack_with_no_layer": 0.031}, "r2SCAN": {"vacuum_step_hafnia_less_silica_eV": 0.474, "slab_gap_eV": 2.618, "highest_filled_state_shares": {"O": 0.95, "Si": 0.0, "Hf": 0.05, "Ti": 0.0, "Tb": 0.0}, "lowest_empty_state_shares": {"O": 0.19, "Si": 0.01, "Hf": 0.01, "Ti": 0.79, "Tb": 0.0}, "threshold_shift_V": -2.099, "largest_force_left_eV_per_angstrom": 0.107, "dopants": {"Tb": {"effective_coordination_number": 4.88, "oxygen_bond_angstrom": 2.273, "share_of_its_oxygens_on_Si": 0.44, "share_of_its_oxygens_on_Hf": 0.5}, "Ti": {"effective_coordination_number": 3.97, "oxygen_bond_angstrom": 1.852, "share_of_its_oxygens_on_Si": 0.35, "share_of_its_oxygens_on_Hf": 0.41}}, "Si_O_Si_bridges": 42, "oxygens_on_one_Si": 12, "O_O_bonds": 0}, "structure_from_the_learned_potentials": {"cell_angstrom": [10.5, 10.5, 29.0], "elements": "O Si O O O O O O O O O O O Si Si Si O O Si Si O O O O Si Si O Si Si O Si O Si O O O O Si O Si Si O O O Si O O O O O Si O O O O O O O Si O Si O Si O O Si Si Si Si O O O O Hf O O O Hf O O O Hf O O Hf O O Hf Hf O O Hf O O O O Hf O O O O Hf Hf O Hf O Hf Hf O Hf O O O Hf O O Hf O O Hf O O O Hf Hf O Hf O O O O Hf Hf O O Hf O O O O O Hf O O O O O Ti O O Tb O Tb Ti O O O Tb Ti O Tb O Ti O O O", "tags": "1001100011101111001100100000111001101100011111010110100111100001110011001211212221112211222111111221212222212112122211212211211122122112211122211111111111111111111111", "positions_angstrom": [[10.218, 7.867, 12.614], [8.002, 7.991, 6.001], [7.133, 3.147, 7.372], [7.956, 6.517, 9.466], [4.157, 3.385, 11.486], [8.863, 3.274, 5.464], [6.727, 7.056, 5.614], [1.797, 2.548, 8.45], [3.305, 5.719, 10.893], [6.526, 2.121, 14.378], [5.812, 5.194, 10.308], [3.029, 1.208, 6.536], [1.316, 9.387, 11.326], [5.732, 6.475, 13.893], [10.214, 2.734, 12.045], [4.097, 8.791, 14.956], [7.755, 9.486, 5.339], [6.931, 1.698, 5.115], [6.868, 9.768, 15.616], [4.027, 1.906, 12.119], [6.109, 5.636, 7.747], [7.339, 0.576, 7.475], [0.029, 3.138, 10.454], [2.779, 5.827, 8.352], [5.842, 5.8, 6.16], [6.678, 1.872, 8.242], [9.803, 2.257, 7.919], [6.895, 0.259, 5.916], [4.634, 8.862, 9.342], [5.076, 5.482, 12.8], [4.606, 4.924, 11.378], [10.271, 7.116, 8.132], [10.006, 3.238, 6.601], [2.922, 1.026, 11.308], [7.678, 10.467, 11.654], [5.298, 10.439, 5.918], [7.487, 9.836, 14.09], [6.419, 0.557, 10.838], [10.113, 4.796, 7.047], [2.876, 5.554, 6.752], [8.895, 7.682, 8.79], [6.959, 1.695, 9.804], [0.111, 3.253, 16.215], [5.464, 9.878, 10.294], [0.325, 8.134, 11.118], [0.484, 1.29, 12.252], [8.03, 8.326, 7.585], [8.602, 2.538, 12.185], [1.516, 6.285, 6.168], [5.669, 5.771, 15.338], [1.383, 0.484, 11.183], [4.183, 9.732, 8.084], [7.305, 6.749, 13.596], [0.881, 2.665, 5.952], [4.234, 6.1, 6.029], [9.44, 8.444, 10.179], [4.983, 7.925, 13.859], [3.288, 8.111, 9.807], [2.602, 6.635, 9.787], [3.01, 3.944, 6.559], [10.464, 6.344, 6.708], [6.355, 4.455, 5.344], [4.367, 0.51, 7.122], [0.322, 3.76, 13.143], [0.662, 0.715, 9.734], [6.377, 6.216, 9.198], [2.219, 2.569, 6.871], [7.271, 3.165, 5.759], [0.383, 2.205, 9.161], [5.689, 7.666, 9.182], [9.401, 7.14, 5.702], [5.075, 1.674, 8.024], [3.928, 9.92, 19.995], [9.165, 10.085, 23.457], [2.12, 9.441, 18.297], [7.417, 9.925, 19.979], [5.664, 8.621, 22.064], [9.126, 5.725, 19.717], [2.165, 0.844, 21.877], [2.166, 3.369, 22.066], [7.415, 0.878, 23.833], [7.34, 8.393, 18.51], [2.194, 1.798, 18.281], [7.205, 8.33, 16.263], [7.414, 7.503, 22.354], [3.913, 6.129, 23.825], [9.186, 1.367, 14.39], [3.887, 3.033, 18.551], [2.165, 10.086, 23.459], [3.916, 8.937, 23.885], [9.163, 0.838, 21.874], [5.688, 0.497, 19.762], [7.267, 4.722, 20.046], [0.353, 7.198, 19.85], [2.666, 6.81, 18.106], [7.41, 7.239, 20.236], [7.18, 3.335, 18.597], [3.915, 0.879, 23.829], [2.165, 8.619, 22.066], [5.594, 7.069, 18.257], [5.666, 6.095, 21.872], [2.22, 5.755, 19.723], [3.915, 2.254, 22.358], [9.165, 3.364, 22.069], [5.665, 4.838, 23.454], [7.412, 3.688, 23.884], [3.913, 7.505, 22.356], [0.521, 3.151, 18.501], [7.414, 8.937, 23.881], [3.942, 8.437, 18.503], [3.915, 1.925, 20.248], [0.416, 3.686, 23.884], [2.025, 5.558, 15.101], [5.666, 10.087, 23.457], [9.166, 8.616, 22.066], [0.412, 6.127, 23.834], [9.196, 0.456, 19.751], [3.91, 7.234, 20.257], [9.168, 6.088, 21.873], [2.158, 0.46, 19.785], [2.159, 6.093, 21.875], [3.915, 3.688, 23.884], [3.869, 4.604, 20.033], [8.794, 2.042, 16.216], [0.414, 7.499, 22.359], [5.46, 4.472, 18.143], [5.559, 5.827, 19.807], [9.51, 1.562, 18.02], [0.415, 8.935, 23.885], [7.414, 6.13, 23.825], [8.489, 6.615, 17.998], [2.164, 4.837, 23.457], [7.414, 2.251, 22.359], [0.522, 4.684, 19.902], [5.653, 1.904, 18.324], [0.415, 2.251, 22.358], [5.665, 3.371, 22.063], [5.652, 9.595, 18.21], [4.218, 2.894, 16.281], [0.399, 1.978, 20.202], [5.667, 0.845, 21.877], [9.165, 4.836, 23.458], [0.413, 0.876, 23.829], [2.291, 4.318, 18.027], [2.64, 9.052, 14.38], [7.504, 1.967, 20.141], [0.372, 8.049, 16.725], [0.433, 8.55, 18.46], [3.974, 7.958, 16.324], [3.761, 1.902, 13.714], [8.103, 8.439, 12.548], [7.669, 3.626, 16.54], [1.031, 7.596, 14.834], [7.799, 1.297, 13.309], [5.152, 10.13, 15.315], [9.205, 9.308, 18.372], [0.418, 9.928, 20.032], [3.796, 5.642, 16.591], [4.891, 1.76, 15.144], [9.852, 5.79, 14.994], [7.858, 5.991, 16.017], [5.533, 1.286, 11.972], [0.536, 4.456, 14.87], [9.144, 4.036, 18.572], [1.116, 6.914, 10.403], [7.426, 0.524, 16.441]]}, "structure_after_r2SCAN": {"cell_angstrom": [10.5, 10.5, 29.0], "elements": "O Si O O O O O O O O O O O Si Si Si O O Si Si O O O O Si Si O Si Si O Si O Si O O O O Si O Si Si O O O Si O O O O O Si O O O O O O O Si O Si O Si O O Si Si Si Si O O O O Hf O O O Hf O O O Hf O O Hf O O Hf Hf O O Hf O O O O Hf O O O O Hf Hf O Hf O Hf Hf O Hf O O O Hf O O Hf O O Hf O O O Hf Hf O Hf O O O O Hf Hf O O Hf O O O O O Hf O O O O O Ti O O Tb O Tb Ti O O O Tb Ti O Tb O Ti O O O", "tags": "1001100011101111001100100000111001101100011111010110100111100001110011001211212221112211222111111221212222212112122211212211211122122112211122211111111111111111111111", "positions_angstrom": [[10.184, 7.826, 12.591], [8.002, 7.991, 6.001], [7.133, 3.147, 7.372], [7.946, 6.522, 9.462], [4.118, 3.336, 11.372], [8.863, 3.274, 5.464], [6.727, 7.056, 5.614], [1.797, 2.548, 8.45], [3.293, 5.714, 10.88], [6.455, 2.045, 14.31], [5.801, 5.17, 10.296], [3.029, 1.208, 6.536], [1.288, 9.364, 11.311], [5.671, 6.41, 13.848], [10.159, 2.702, 12.019], [4.019, 8.74, 14.864], [7.755, 9.486, 5.339], [6.931, 1.698, 5.115], [6.784, 9.706, 15.559], [3.986, 1.879, 12.057], [6.109, 5.636, 7.747], [7.339, 0.576, 7.475], [-0.001, 3.115, 10.434], [2.779, 5.827, 8.352], [5.842, 5.8, 6.16], [6.678, 1.872, 8.242], [9.803, 2.257, 7.919], [6.895, 0.259, 5.916], [4.615, 8.85, 9.343], [5.019, 5.38, 12.784], [4.575, 4.874, 11.344], [10.271, 7.116, 8.132], [10.006, 3.238, 6.601], [2.888, 0.994, 11.243], [7.66, 10.437, 11.613], [5.298, 10.439, 5.918], [7.415, 9.771, 14.034], [6.406, 0.541, 10.816], [10.113, 4.796, 7.047], [2.876, 5.554, 6.752], [8.895, 7.682, 8.79], [6.953, 1.696, 9.798], [0.004, 3.209, 16.149], [5.468, 9.858, 10.262], [0.308, 8.11, 11.116], [0.449, 1.267, 12.22], [8.03, 8.326, 7.585], [8.554, 2.49, 12.149], [1.516, 6.285, 6.168], [5.613, 5.717, 15.291], [1.349, 0.457, 11.159], [4.183, 9.732, 8.084], [7.232, 6.682, 13.511], [0.881, 2.665, 5.952], [4.234, 6.1, 6.029], [9.443, 8.447, 10.159], [4.9, 7.847, 13.782], [3.258, 8.113, 9.788], [2.586, 6.631, 9.788], [3.01, 3.944, 6.559], [10.464, 6.344, 6.708], [6.355, 4.455, 5.344], [4.367, 0.51, 7.122], [0.256, 3.745, 13.092], [0.642, 0.692, 9.7], [6.37, 6.205, 9.206], [2.219, 2.569, 6.871], [7.271, 3.165, 5.759], [0.38, 2.19, 9.157], [5.658, 7.642, 9.186], [9.401, 7.14, 5.702], [5.075, 1.674, 8.024], [3.793, 9.824, 19.919], [9.03, 9.985, 23.378], [1.983, 9.364, 18.229], [7.276, 9.826, 19.907], [5.529, 8.521, 21.984], [8.996, 5.622, 19.655], [2.03, 0.744, 21.798], [2.03, 3.27, 21.986], [7.28, 0.778, 23.753], [7.207, 8.306, 18.439], [2.069, 1.711, 18.203], [7.102, 8.263, 16.2], [7.279, 7.403, 22.274], [3.778, 6.029, 23.745], [9.143, 1.272, 14.344], [3.755, 2.947, 18.493], [2.03, 9.986, 23.379], [3.781, 8.837, 23.805], [9.028, 0.739, 21.794], [5.55, 0.402, 19.685], [7.134, 4.618, 19.962], [0.225, 7.104, 19.769], [2.539, 6.729, 18.024], [7.262, 7.135, 20.148], [7.049, 3.237, 18.522], [3.78, 0.779, 23.749], [2.03, 8.519, 21.987], [5.456, 6.972, 18.157], [5.53, 5.995, 21.792], [2.093, 5.67, 19.648], [3.78, 2.154, 22.278], [9.03, 3.264, 21.989], [5.53, 4.738, 23.374], [7.277, 3.589, 23.804], [3.778, 7.405, 22.276], [0.402, 3.074, 18.438], [7.279, 8.837, 23.801], [3.805, 8.359, 18.428], [3.776, 1.824, 20.169], [0.281, 3.586, 23.804], [1.954, 5.502, 15.042], [5.531, 9.988, 23.378], [9.031, 8.516, 21.986], [0.277, 6.027, 23.754], [9.059, 0.363, 19.684], [3.78, 7.14, 20.167], [9.033, 5.988, 21.793], [2.024, 0.373, 19.711], [2.024, 5.993, 21.795], [3.78, 3.588, 23.804], [3.741, 4.51, 19.957], [8.725, 1.981, 16.162], [0.279, 7.399, 22.279], [5.336, 4.38, 18.066], [5.435, 5.739, 19.73], [9.401, 1.472, 17.949], [0.28, 8.836, 23.805], [7.279, 6.03, 23.745], [8.382, 6.54, 17.943], [2.029, 4.737, 23.377], [7.278, 2.151, 22.279], [0.396, 4.592, 19.836], [5.511, 1.812, 18.242], [0.28, 2.151, 22.278], [5.53, 3.271, 21.983], [5.516, 9.513, 18.122], [4.117, 2.83, 16.189], [0.266, 1.88, 20.118], [5.532, 0.745, 21.797], [9.03, 4.736, 23.378], [0.278, 0.776, 23.749], [2.166, 4.233, 17.954], [2.589, 9.056, 14.253], [7.376, 1.864, 20.046], [0.237, 8.003, 16.66], [0.295, 8.474, 18.411], [3.818, 7.897, 16.219], [3.695, 1.899, 13.64], [8.051, 8.373, 12.503], [7.552, 3.528, 16.46], [1.009, 7.561, 14.802], [7.756, 1.236, 13.277], [5.082, 10.062, 15.229], [9.068, 9.235, 18.307], [0.285, 9.83, 19.967], [3.736, 5.56, 16.554], [4.815, 1.704, 15.082], [9.787, 5.746, 14.93], [7.798, 5.867, 15.982], [5.486, 1.253, 11.922], [0.467, 4.421, 14.828], [9.017, 3.957, 18.485], [1.098, 6.896, 10.393], [7.344, 0.466, 16.371]]}, "notes_on_the_results": {"known_limit": "Where our DFT code holds a lanthanide's 4f shell in the core, it uses pslibrary's PAW files with an added f projector. That projector was set by agreement with VASP, so a repeat in VASP isn't wholly independent. "}, "run_times": ["melt and quench of 2 cells with the learned potential PET-MAD, 64 runs (166 atoms): 2,041 to 7,983 s each on 4 vCPUs (AMD EPYC, Intel Xeon).", "r²SCAN relaxation in our DFT code, 128 runs (166 atoms): 125 to 1,268 s each on 16 vCPUs (AMD EPYC, Intel Xeon).", "HSE06 single point in our DFT code, 4 runs (166 atoms): 578 to 921 s each on 16 vCPUs (AMD EPYC, Intel Xeon)."]}